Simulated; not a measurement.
{"series": "Wet etching by H₂O₂, as an oxidant, with 3 further water molecules: MF₂ with two M′H₃ groups, one of which leaves", "what_changes": "the elements M and M′", "about": "These values are gathered from the members' own records, and the series may have further members that aren't given here. A pair of members is compared in the methods that have both. The methods disagree on it if two put it in opposite orders, each by more than any stated margin, and it's otherwise too close to tell if one is within that margin. Signs are counted likewise. A percentage is null where the mean size is within the margin. Agreement between methods doesn't show that they're right.", "quantities": [{"quantity": "the free-energy barrier at 25 °C, in kJ/mol, as the largest rise from the separate reactants, their complex or an intermediate", "methods_and_checks": ["Each cluster is a free molecule, whose name gives the bond that breaks after a dash, or as atoms 1 and 2 of its SMILES, and one step's rate isn't a film's etch rate. The functionals' values are def2-TZVPD single points by PySCF 2.15.1, in SMD water unless another continuum is named, on B3LYP-D4's structures, which a learned potential proposed, and with B3LYP-D4's vibrations. Any CCSD(T) is Psi4 1.11's DLPNO, with MP2's correction to the basis limit and ωB97M-V's solvation. The separate reactants are the cluster alone, and the etchant with its waters, each at 1 mol/L but for water, which is pure. Every method's barrier is along the path whose top is the lowest found by ωB97M-V, though it may start from a minimum beside that path, and every method's highest free energy is on that same path, which needn't be the lowest by the other methods. These calculations missed their check against measurements. ωB97M-V's barriers are 13 kJ/mol (17%) off on average for molecules in water, and order 49 of 53 clearly different pairs rightly, but its differences are about as far off as the measured ones are large. Against films' etch rates it's 27 kJ/mol (30%) off for Si, Ge and their compounds, and 44 (54%) too low for metals' oxides. It orders only 24 of 35 clear pairs of films rightly, and wrongly makes nitride faster than silica in dilute HF, and Ge slower than Si in H₂O₂.", "In our oxidations by peroxides, ωB97M-V is on average 14 kJ/mol (about 12% of the barrier) above CCSD(T) at 100 highest saddles whose O–O is over 1.7 Å, by up to 49, but on average level with it at 292 shorter ones. So a barrier with a long O–O is probably too high, and its choice between two mechanisms with unlike O–O lengths is unreliable.", "The products' complex is the lowest oxidised form that was found, which may lie further steps beyond the last saddle."], "members": [{"member": "Si(SiH₃)F₂–SiH₃", "note": "Oxidation in several steps.", "ωB97M-V": 64.1, "PBE0-D3(BJ)": 53.1, "r²SCAN-D4": 26.1, "LC-ωPBE-D3(BJ)": 79.6, "CCSD(T)": 70.3, "ωB97M-V in C-PCM": 75.2}, {"member": "Si(GeH₃)F₂–GeH₃", "note": "Oxidation in several steps.", "ωB97M-V": 76.2, "PBE0-D3(BJ)": 59.1, "r²SCAN-D4": 27.6, "LC-ωPBE-D3(BJ)": 92.7, "ωB97M-V in C-PCM": 85.8}, {"member": "Ge(SiH₃)F₂–SiH₃", "note": "Oxidation in several steps. Its record lists a doubt.", "ωB97M-V": 74.1, "PBE0-D3(BJ)": 72.1, "r²SCAN-D4": 49.5, "LC-ωPBE-D3(BJ)": 110.5, "ωB97M-V in C-PCM": 80.1}, {"member": "Ge(GeH₃)F₂–GeH₃", "note": "Oxidation in several steps.", "ωB97M-V": 118.7, "PBE0-D3(BJ)": 106.3, "r²SCAN-D4": 69.1, "LC-ωPBE-D3(BJ)": 140.5, "ωB97M-V in C-PCM": 121.9}], "agreement": {"margin": 4.0, "all methods": {"on_each_member's_sign": {"agree": 4, "disagree": 0}, "on_each_pair's_order": {"agree": 4, "disagree": 1, "too_close_to_tell": 1}}, "PBE0-D3(BJ) against ωB97M-V": {"on_each_member's_sign": {"agree": 4, "disagree": 0}, "on_each_pair's_order": {"agree": 5, "disagree": 0, "too_close_to_tell": 1}, "mean_difference": -10.6, "mean_absolute_difference_as_percent_of_the_mean_size": 12.8, "mean_absolute_difference_in_changes_between_members_as_percent_of_their_mean_size": 28.1}, "r²SCAN-D4 against ωB97M-V": {"on_each_member's_sign": {"agree": 4, "disagree": 0}, "on_each_pair's_order": {"agree": 4, "disagree": 0, "too_close_to_tell": 2}, "mean_difference": -40.2, "mean_absolute_difference_as_percent_of_the_mean_size": 48.3, "mean_absolute_difference_in_changes_between_members_as_percent_of_their_mean_size": 51.6}, "LC-ωPBE-D3(BJ) against ωB97M-V": {"on_each_member's_sign": {"agree": 4, "disagree": 0}, "on_each_pair's_order": {"agree": 5, "disagree": 0, "too_close_to_tell": 1}, "mean_difference": 22.6, "mean_absolute_difference_as_percent_of_the_mean_size": 27.1, "mean_absolute_difference_in_changes_between_members_as_percent_of_their_mean_size": 41.0}, "ωB97M-V in C-PCM against ωB97M-V": {"on_each_member's_sign": {"agree": 4, "disagree": 0}, "on_each_pair's_order": {"agree": 5, "disagree": 0, "too_close_to_tell": 1}, "mean_difference": 7.48, "mean_absolute_difference_as_percent_of_the_mean_size": 9.0, "mean_absolute_difference_in_changes_between_members_as_percent_of_their_mean_size": 16.5}}}, {"quantity": "the path's highest free energy above the separate reactants at 25 °C, in kJ/mol", "methods_and_checks": ["Each cluster is a free molecule, whose name gives the bond that breaks after a dash, or as atoms 1 and 2 of its SMILES, and one step's rate isn't a film's etch rate. The functionals' values are def2-TZVPD single points by PySCF 2.15.1, in SMD water unless another continuum is named, on B3LYP-D4's structures, which a learned potential proposed, and with B3LYP-D4's vibrations. Any CCSD(T) is Psi4 1.11's DLPNO, with MP2's correction to the basis limit and ωB97M-V's solvation. The separate reactants are the cluster alone, and the etchant with its waters, each at 1 mol/L but for water, which is pure. Every method's barrier is along the path whose top is the lowest found by ωB97M-V, though it may start from a minimum beside that path, and every method's highest free energy is on that same path, which needn't be the lowest by the other methods. These calculations missed their check against measurements. ωB97M-V's barriers are 13 kJ/mol (17%) off on average for molecules in water, and order 49 of 53 clearly different pairs rightly, but its differences are about as far off as the measured ones are large. Against films' etch rates it's 27 kJ/mol (30%) off for Si, Ge and their compounds, and 44 (54%) too low for metals' oxides. It orders only 24 of 35 clear pairs of films rightly, and wrongly makes nitride faster than silica in dilute HF, and Ge slower than Si in H₂O₂.", "In our oxidations by peroxides, ωB97M-V is on average 14 kJ/mol (about 12% of the barrier) above CCSD(T) at 100 highest saddles whose O–O is over 1.7 Å, by up to 49, but on average level with it at 292 shorter ones. So a barrier with a long O–O is probably too high, and its choice between two mechanisms with unlike O–O lengths is unreliable.", "The products' complex is the lowest oxidised form that was found, which may lie further steps beyond the last saddle."], "members": [{"member": "Si(SiH₃)F₂–SiH₃", "ωB97M-V": 64.1, "PBE0-D3(BJ)": 53.1, "r²SCAN-D4": 26.1, "LC-ωPBE-D3(BJ)": 79.6, "CCSD(T)": 70.3, "ωB97M-V in C-PCM": 75.2}, {"member": "Si(GeH₃)F₂–GeH₃", "ωB97M-V": 76.2, "PBE0-D3(BJ)": 59.1, "r²SCAN-D4": 27.6, "LC-ωPBE-D3(BJ)": 92.7, "ωB97M-V in C-PCM": 85.8}, {"member": "Ge(SiH₃)F₂–SiH₃", "ωB97M-V": 74.1, "PBE0-D3(BJ)": 72.1, "r²SCAN-D4": 49.5, "LC-ωPBE-D3(BJ)": 110.5, "ωB97M-V in C-PCM": 80.1}, {"member": "Ge(GeH₃)F₂–GeH₃", "ωB97M-V": 118.7, "PBE0-D3(BJ)": 106.3, "r²SCAN-D4": 69.1, "LC-ωPBE-D3(BJ)": 140.5, "ωB97M-V in C-PCM": 121.9}], "agreement": {"margin": 4.0, "all methods": {"on_each_member's_sign": {"agree": 4, "disagree": 0}, "on_each_pair's_order": {"agree": 4, "disagree": 1, "too_close_to_tell": 1}}, "PBE0-D3(BJ) against ωB97M-V": {"on_each_member's_sign": {"agree": 4, "disagree": 0}, "on_each_pair's_order": {"agree": 5, "disagree": 0, "too_close_to_tell": 1}, "mean_difference": -10.6, "mean_absolute_difference_as_percent_of_the_mean_size": 12.8, "mean_absolute_difference_in_changes_between_members_as_percent_of_their_mean_size": 28.1}, "r²SCAN-D4 against ωB97M-V": {"on_each_member's_sign": {"agree": 4, "disagree": 0}, "on_each_pair's_order": {"agree": 4, "disagree": 0, "too_close_to_tell": 2}, "mean_difference": -40.2, "mean_absolute_difference_as_percent_of_the_mean_size": 48.3, "mean_absolute_difference_in_changes_between_members_as_percent_of_their_mean_size": 51.6}, "LC-ωPBE-D3(BJ) against ωB97M-V": {"on_each_member's_sign": {"agree": 4, "disagree": 0}, "on_each_pair's_order": {"agree": 5, "disagree": 0, "too_close_to_tell": 1}, "mean_difference": 22.6, "mean_absolute_difference_as_percent_of_the_mean_size": 27.1, "mean_absolute_difference_in_changes_between_members_as_percent_of_their_mean_size": 41.0}, "ωB97M-V in C-PCM against ωB97M-V": {"on_each_member's_sign": {"agree": 4, "disagree": 0}, "on_each_pair's_order": {"agree": 5, "disagree": 0, "too_close_to_tell": 1}, "mean_difference": 7.48, "mean_absolute_difference_as_percent_of_the_mean_size": 9.0, "mean_absolute_difference_in_changes_between_members_as_percent_of_their_mean_size": 16.5}}}, {"quantity": "the free energy of the whole reaction with the neutral reagent, between separate molecules with no explicit water at 25 °C, in kJ/mol", "methods_and_checks": ["Each cluster is a free molecule, whose name gives the bond that breaks after a dash, or as atoms 1 and 2 of its SMILES, and one step's rate isn't a film's etch rate. The functionals' values are def2-TZVPD single points by PySCF 2.15.1, in SMD water unless another continuum is named, on B3LYP-D4's structures, which a learned potential proposed, and with B3LYP-D4's vibrations. Any CCSD(T) is Psi4 1.11's DLPNO, with MP2's correction to the basis limit and ωB97M-V's solvation. The separate reactants are the cluster alone, and the etchant with its waters, each at 1 mol/L but for water, which is pure.", "Against eight measured equilibria, ωB97M-V's net reactions are 28 kJ/mol (109%) too favourable for the four in which HF replaces a borate's OH, and 6 (47%) off on average for the rest."], "members": [{"member": "Si(SiH₃)F₂–SiH₃", "ωB97M-V": -549.8, "PBE0-D3(BJ)": -523.6, "r²SCAN-D4": -539.0, "LC-ωPBE-D3(BJ)": -538.9, "CCSD(T)": -560.7, "ωB97M-V in C-PCM": -552.3}, {"member": "Si(GeH₃)F₂–GeH₃", "ωB97M-V": -476.2, "PBE0-D3(BJ)": -454.5, "r²SCAN-D4": -466.4, "LC-ωPBE-D3(BJ)": -469.8, "CCSD(T)": -483.1, "ωB97M-V in C-PCM": -474.6}, {"member": "Ge(SiH₃)F₂–SiH₃", "ωB97M-V": -449.4, "PBE0-D3(BJ)": -427.8, "r²SCAN-D4": -440.8, "LC-ωPBE-D3(BJ)": -443.6, "CCSD(T)": -458.8, "ωB97M-V in C-PCM": -450.9}, {"member": "Ge(GeH₃)F₂–GeH₃", "ωB97M-V": -375.6, "PBE0-D3(BJ)": -359.0, "r²SCAN-D4": -369.3, "LC-ωPBE-D3(BJ)": -375.0, "CCSD(T)": -383.1, "ωB97M-V in C-PCM": -371.4}], "agreement": {"margin": 4.0, "all methods": {"on_each_member's_sign": {"agree": 4, "disagree": 0}, "on_each_pair's_order": {"agree": 6, "disagree": 0}}, "PBE0-D3(BJ) against ωB97M-V": {"on_each_member's_sign": {"agree": 4, "disagree": 0}, "on_each_pair's_order": {"agree": 6, "disagree": 0}, "mean_difference": 21.5, "mean_absolute_difference_as_percent_of_the_mean_size": 4.7, "mean_absolute_difference_in_changes_between_members_as_percent_of_their_mean_size": 5.3}, "r²SCAN-D4 against ωB97M-V": {"on_each_member's_sign": {"agree": 4, "disagree": 0}, "on_each_pair's_order": {"agree": 6, "disagree": 0}, "mean_difference": 8.87, "mean_absolute_difference_as_percent_of_the_mean_size": 1.9, "mean_absolute_difference_in_changes_between_members_as_percent_of_their_mean_size": 2.7}, "LC-ωPBE-D3(BJ) against ωB97M-V": {"on_each_member's_sign": {"agree": 4, "disagree": 0}, "on_each_pair's_order": {"agree": 6, "disagree": 0}, "mean_difference": 5.92, "mean_absolute_difference_as_percent_of_the_mean_size": 1.3, "mean_absolute_difference_in_changes_between_members_as_percent_of_their_mean_size": 5.7}, "CCSD(T) against ωB97M-V": {"on_each_member's_sign": {"agree": 4, "disagree": 0}, "on_each_pair's_order": {"agree": 6, "disagree": 0}, "mean_difference": -8.68, "mean_absolute_difference_as_percent_of_the_mean_size": 1.9, "mean_absolute_difference_in_changes_between_members_as_percent_of_their_mean_size": 2.5}, "ωB97M-V in C-PCM against ωB97M-V": {"on_each_member's_sign": {"agree": 4, "disagree": 0}, "on_each_pair's_order": {"agree": 6, "disagree": 0}, "mean_difference": 0.45, "mean_absolute_difference_as_percent_of_the_mean_size": 0.5, "mean_absolute_difference_in_changes_between_members_as_percent_of_their_mean_size": 4.2}}}]}